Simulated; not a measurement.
{"formula": "C", "space_group": "P6_3/mmc", "property": "dilute substitutional solute", "of": {"solute": "F", "on_the_site_of": "C"}, "method": {"name": "r²SCAN+rVV10 supercell, relaxed in a fixed cell and corrected for its strain", "program": "dft", "known_error": "In pure non-magnetic metals, plain r²SCAN missed 22 measured heats of solution by 0.13 eV on average and up to 0.5, 32 changes of volume by 0.6 Å³ and up to 3.8, with transition metals' the worst, and 18 bindings with a vacancy by 0.07 eV and up to 0.2, and all three heats at saturation were 0.3 to 0.7 eV too high."}, "notes": ["One atom of F took the place of one of C in a supercell of 80 atoms that repeats every 9.3 Å, and the atoms were relaxed in the fixed cell. Each of two unlike sites was calculated.", "No site between the atoms was calculated. Each relaxation kept its starting symmetry, so a lower form with less would have been missed. Zero-point motion and the entropy of vibrations are left out.", "An element's sites are numbered in the order in which the structure lists them."], "caution": "Some of these results are doubtful; see the notes after them.", "structure": {"cell": {"a": 2.455, "c": 6.679}, "sites": [["C", "2b", 0, 0, 0.25], ["C", "2c", "1/3", "2/3", 0.25]], "relaxed_in": "r²SCAN+rVV10", "starting_structure": "a measured one from the Crystallography Open Database"}, "values": {"replaces": "C", "site": ["C", "2c", "1/3", "2/3", 0.25], "heat_of_solution_from_its_element_eV": 5.1, "heat_of_solution_at_saturation_eV": 7.64, "change_of_volume_Å3_per_solute_atom": -2.0, "strongest_binding_with_a_neighbouring_vacancy_eV": 5.92}, "ground_state": {"method": "r²SCAN+rVV10", "program": "dft", "energy_above_hull_meV_per_atom": 0, "magnetic_order": "none"}, "notes_on_the_results": {"notes": ["Its heat of solution on C2 is 5.10 eV, counted from F₂ molecules. It would be 5.15 eV on C1. At saturation the heat on C2 is 7.64 eV, with a chemical potential, counted from the element at 0 K, of −2.54 eV for F, in equilibrium with solid CF₄ from the Materials Project. The higher that is, the less dissolves.", "Relaxing moves the nearest atoms: 3 C by 0.02 to 0.15 Å outwards. By the cell's stress and the host's bulk modulus, each atom of F would shrink the crystal by 2.0 Å³, or 23% of a mean atom's volume. No moment was put on the solute.", "Its binding energy with a vacancy of C1 at 1.42 Å is 5.92 eV, so they attract. There the F moves 0.17 Å away from the empty site. That is counted from the solute and the vacancy in cells of their own, with every cell corrected for its strain.", "Only the neutral solute was calculated. The host's bands only touch or overlap slightly, so the real crystal may have a gap, and a charged solute may then cost less.", "The remaining notes are on the crystal's structure and ground state.", "The ground state's bands, in r²SCAN+rVV10, touch or overlap only slightly, and that functional can close a real gap."]}, "run_times": {"this_property": ["Choice of a supercell: 2 s on 16 vCPUs (Intel Xeon).", "r²SCAN+rVV10 single point, 7 runs: from 12 s (4 atoms, 4,800 k-points) to 2.8 min (80 atoms, 240 k-points) on 16 vCPUs (AMD EPYC), summing to 11 min.", "r²SCAN+rVV10 relaxation in a fixed cell, 8 runs (3×3×3 k-mesh): from 42 s (80 atoms, 7 steps) to 1.8 min (79 atoms, 17 steps) on 16 vCPUs (AMD EPYC), summing to 9.8 min.", "Together these used 5.6 vCPU-hours.", "Its runs, timed or not, include those on the perfect crystal, but not any shared ones behind its elements' energies and its competing phases."]}}